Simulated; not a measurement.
{"formula": "Ca2TaVO6", "space_group": "P2_1/c", "property": "surface energy and band edges", "of": {"face": "(0 1 0)", "termination": "2 O, with Ca at 0.90 Å beneath it as cut"}, "method": {"name": "r²SCAN+U (U = 1 eV on V) on a slab, with HSE06 for the band edges that are marked so", "program": "dft", "known_error": "Magnets with a gap are untested, and on ten faces of other crystals ionisation energies were on average 0.8 eV too low in r²SCAN and 0.4 eV off in HSE06, and up to 1.7 and 1.1 too low. No slab in those tests had a U."}, "notes": ["The slab was started in the crystal's magnetic order, and no other was tried at the face.", "The band edges are the crystal's own, and leave out the face's states in the gap.", "The moments are sizes, for each element's outermost atoms, however deep those lie. Each is within a sphere whose radius is about 0.4 of its atom's shortest bond, so a change in that bond at the face changes the value by that alone.", "The cut breaks 14.3 Ca–O (2.44 to 2.60 Å), 4.8 Ta–O (1.97 Å) and 4.8 V–O (2.01 Å) bonds per nm², for the two new faces together.", "The slab is bare and stoichiometric. A learned potential (PET-OMat) chose its cut and starting positions, from which r²SCAN+U relaxed it, with its middle held. A reconstruction may have been missed.", "The values leave out spin–orbit coupling.", "The remaining notes are on the crystal's structure and ground state.", "In our tests on oxides, the gap in r²SCAN with a U missed measured ones by 0.5 eV on average, and was about as often too wide as too narrow.", "r²SCAN+U can choose the wrong magnetic order, or give one to a crystal that really has none."], "caution": "Some of these results are doubtful; see the notes after them.", "values": {"surface_energy_J_per_m2": 1.42, "ionisation_energy_eV": 4.84, "electron_affinity_eV": 3.57, "ionisation_energy_hse06_eV": 5.58, "electron_affinity_hse06_eV": 2.99, "gap_at_face_eV": 0.88, "filled_surface_states_above_valence_top_eV": 0.39, "tensile_surface_stress_averaged_over_directions_N_per_m": 0.6, "outer_atoms_move_out_from_slab_middle_A": {"O": -0.24}, "moment_within_spheres_of_topmost_atoms_μB": {"V": 1.32}, "their_moment_within_spheres_in_the_crystal_μB": {"V": 1.5}}, "structure": {"cell": {"a": 5.443, "b": 5.566, "c": 9.422, "beta": 125.26}, "sites": [["Ca", "4e", 0.2629, 0.0476, 0.7509], ["Ta", "2a", 0, 0, 0], ["V", "2d", 0.5, 0, 0.5], ["O", "4e", 0.1625, 0.0257, 0.25], ["O", "4e", 0.2476, 0.7129, 0.0484], ["O", "4e", 0.3382, 0.2066, 0.0443]], "relaxed_in": "r²SCAN+U (U = 1 eV on V)", "starting_structure": "a calculated one from the Alexandria database", "slab": {"atoms": 120, "thickness_A": 16.7, "surface_cell": {"a": 7.69, "b": 10.89, "gamma": 90.0}}}, "ground_state": {"method": "r²SCAN+U", "program": "dft", "energy_above_hull_meV_per_atom": 0, "magnetic_order": "antiferromagnetic"}, "notes_on_the_results": {"notes": ["In HSE06 the crystal and the slab may have their open shells in different states, so its band edges are less sure.", "In the slab's middle, the orbitals that have a U started from the crystal's own filling. Near its faces they went on from a thinner slab's, which had started from that too. The free atoms were slightly shaken. Some or all of the outer V ions ended in another filling than the crystal's. The outer ions' other fillings weren't searched, and one may lie lower."]}, "run_times": {"this_property": ["The learned potential PET-OMat, first guess at the structure, which DFT may not use (40 atoms): 8 s on 4 vCPUs (AMD EPYC).", "The learned potential PET-OMat, screening and relaxations of candidate slabs, 4 runs: from 2.2 min (at most 96 atoms, 1 face) to 9.7 min (at most 200 atoms, 8 faces) on 16 vCPUs (AMD EPYC), summing to 20 min.", "r²SCAN+U single point, 10 runs (spin-polarised): from 48 s (40 atoms, 30 k-points) to 12 min (120 atoms, 9 k-points, cell with vacuum) on 16 vCPUs (Intel Xeon), summing to 33 min.", "r²SCAN+U relaxation in a fixed cell, 7 runs (spin-polarised): from 2.9 min (40 atoms, 30 k-points, 5 steps) to 9.9 min (80 atoms, 9 k-points, cell with vacuum, 8 steps) on 16 vCPUs (Intel Xeon), summing to 45 min.", "r²SCAN+U single point with band energies, 2 runs (spin-polarised): 36 s (40 atoms, 16 k-points, bands at 1 k-point) and 16 min (120 atoms, 12 k-points, bands at 17 k-points, cell with vacuum) on 16 vCPUs (Intel Xeon).", "HSE06 single point with band energies (40 atoms, 16 k-points, bands at 2 k-points, spin-polarised): 3.1 min on 32 vCPUs (AMD EPYC).", "HSE06 single point (80 atoms, 6 k-points, spin-polarised, cell with vacuum): 11 h on 32 vCPUs (Intel Xeon).", "Together these used 376 vCPU-hours.", "These runs were for 3 cuts of its faces together."]}}